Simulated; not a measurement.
{"formula": "TaNb2Ir", "space_group": "P4_2/mmc", "property": "electric field gradients and quadrupole couplings", "method": {"name": "r²SCAN", "program": "dft", "known_error": "These runs use's own PAW data, which differ from the ground state's."}, "notes": ["The gradients are for atoms at rest. Vzz is the tensor's principal value of largest size. A coupling is the size of eQVzz/h, for the isotope's tabulated quadrupole moment Q (Stone, IAEA, INDC(NDS)-0833, 2021).", "Spin–orbit coupling is left out, which can move the gradients at and beside Ta and Ir. In our tests it moved some heavy elements' by next to nothing, and Bi's in Bi₂Se₃ by over half."], "caution": "Some of these results are doubtful; see the notes after them.", "values": {"sites": {"Ta": {"Vzz_1e21_V_per_m2": 11.9, "asymmetry": 0.0, "isotope": "181Ta", "quadrupole_coupling_size_MHz": 912, "highest_NQR_line_MHz": 195}, "Nb": {"Vzz_1e21_V_per_m2": 9.05, "asymmetry": 0.27, "isotope": "93Nb", "quadrupole_coupling_size_MHz": 70.0, "highest_NQR_line_MHz": 11.6}, "Ir": {"Vzz_1e21_V_per_m2": -4.04, "asymmetry": 0.52, "Vzz_axis": "at right angles to c", "isotope": "191Ir", "quadrupole_coupling_size_MHz": 79.7, "highest_NQR_line_MHz": 41.6}}}, "structure": {"cell": {"a": 5.13, "c": 5.181}, "sites": [["Ta", "2e", 0, 0, 0.25], ["Nb", "4k", 0.2492, 0.5, 0.5], ["Ir", "2c", 0, 0.5, 0]], "relaxed_in": "r²SCAN", "starting_structure": "a calculated one from the Open Quantum Materials Database"}, "ground_state": {"method": "r²SCAN", "program": "dft", "energy_above_hull_meV_per_atom": 0, "magnetic_order": "none"}, "notes_on_the_results": {"notes": ["By Löwdin's projections in the DFT code, Ir's d orbitals hold 7.79 electrons, and dxy + dx²−y² − (dxz + dyz)/2 − dz² is 0.00, with z along the axis of Vzz. These counts move charge from anions to cations, so they compare only between sites with like neighbours, and to about 0.03 electron. A positive imbalance makes Vzz more positive, but uneven p orbitals, which aren't counted, often outweigh it.", "The gradient at Ir is less sure than the known error says.", "At Ta and Nb, a coarser mesh of k-points may change the gradient by up to a quarter, or by 0.04 × 10²¹ V/m² where it is small."]}, "run_times": {"this_property": ["r²SCAN single point with electric field gradients (8 atoms, 2,816 k-points): 2.6 min on 4 vCPUs (Intel Xeon).", "r²SCAN single point with electric field gradients on a coarser k-mesh as a check (8 atoms, 1,296 k-points): 1.8 min on 4 vCPUs (Intel Xeon).", "r²SCAN single point (8 atoms, 640 k-points): 20 s on 4 vCPUs (AMD EPYC).", "Together these used 19 vCPU-minutes."]}}